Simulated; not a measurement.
{"material": "Pt(001) on BaO-ended BaTiO₃(001) (cubic perovskite structure)", "family": "metal films on oxides and halides", "design": {"metal": "Pt(001)", "substrate": "BaTiO3(001):BaO"}, "interface": "Pt(001) on BaO-ended BaTiO₃(001) (cubic perovskite structure)", "metal_structure": "fcc", "model": "A clean film on a clean face, at 0 K. It is strained to a common cell with at least six of its atoms to a layer, and never to a smaller one or a multiple of that, even where the two lattices match, so it usually meets the face at many different sites. The work of adhesion is the work to part them, or twice the metal's surface energy if that is less. The contact angle follows from it by the Young–Dupré equation.", "method": "r²SCAN+rVV10 with PAW at 450 eV, in the DFT code. The learned potential PET-MAD searched for the face's reconstruction and the film's placing, and DFT relaxed the lowest that it found, with the ceramic's lower half held and the film's outer layers rigid. There is no dipole correction. Each material's crystal and surface energy, and an insulator's band edges, were calculated once beforehand, and aren't among this design's timed runs.", "check_against_measurements": {"summary": "The work of adhesion was compared with published wetting, mostly read at second hand (Harding 1970, Ogino 1973, Li 1992, Gladkikh 2015, and others). Nearly all is of liquid drops, whose works were divided by 0.78, the median ratio of the liquids' measured tensions to the calculated surface energies. On 46 pairs, changes were 0.73 J/m² off, against 0.84 for predicting none, but changes of substrate alone were no better than predicting none, and Fe, Co and Ni on silica came out about 1 J/m² too low. So the least change is supported only for a change of metal. A single contact angle, fitted to all pairs, does better, at 0.60. Pairs that reacted in the laboratory were left out, though some are allowed here, such as Ti on MgO. The angle was not scored, and the height and the barrier are unchecked. Three pairs that were found later, on Y₂O₃ and BaTiO₃, were missed by 0.4 to 0.6 J/m², and leave those figures nearly as they are. Only 16 of the listed crystals were compared, so the rest are unchecked, as are films of Sb, Bi and compounds.", "properties": {"work of adhesion": {"bar": "missed, with an error in a change of 0.73 J/m² where at most 0.45 was allowed, and 73% of signs right where 80% were needed", "least_change_taken_as_resolved": "0.8 J/m²"}}, "failed": {"a work of adhesion's change between two substrates": "an error in a change of 0.68 J/m², against a bar of 0.45 and 0.60 for predicting no change"}}, "warnings": ["There is no Hubbard U, and no spin unless the metal is a magnet, so electrons that pass to the oxide's cations are poorly described."], "caution": "Some of these results are doubtful; see the notes after them.", "work_of_adhesion_J_per_m2": 1.06, "work_to_part_J_per_m2": 1.06, "work_to_part_before_sides_relax_J_per_m2": 1.44, "work_to_part_by_PET_MAD_J_per_m2": 0.78, "given_back_as_sides_relax_J_per_m2": {"film": 0.08, "ceramic": 0.31}, "contact_angle_degrees": 125, "metal_surface_energy_J_per_m2": 2.5, "ceramic_surface_energy_mean_of_both_faces_J_per_m2": 1.28, "first_layer_above_highest_ceramic_atom_angstrom": 2.32, "first_layer_to_nearest_ceramic_atom": {"Pt–Ba": {"least_angstrom": 3.18, "mean_angstrom": 3.48, "film_atoms": 10, "film_atoms_near_the_least": 5, "near_means_within_angstrom": 0.35}, "Pt–O": {"least_angstrom": 1.96, "mean_angstrom": 3.48, "film_atoms": 10, "film_atoms_near_the_least": 1, "near_means_within_angstrom": 0.35}, "Pt–Ti": {"least_angstrom": 4.93, "mean_angstrom": 5.29, "film_atoms": 10, "film_atoms_near_the_least": 5, "near_means_within_angstrom": 0.35}}, "in_the_top_angstrom_of_a_cell_of_the_bare_face": "1 O and 1 Ba", "area_angstrom2": 79.3, "film_principal_strains": [0.0144, 0.0144], "angle_as_laid_between_film_shortest_in_plane_bond_and_face_shortest_repeat_degrees": 8.1, "k_mesh": [3, 3, 1], "electron_barrier_with_HSE06_edges_eV": 1.98, "ceramic_HSE06_gap_on_its_mesh_eV": 3.25, "barrier_range_over_the_middle_atoms_eV": 1.24, "barrier_definition": "The bulk's HSE06 conduction edge, lined up on the electrostatic potential at the slab's middle atoms, less the slab's r²SCAN+rVV10 Fermi level. The range is the span of those atoms' line-ups. That span is between single sites of a thin, relaxed slab, and isn't the mean's error. In 173 test designs the innermost atoms alone moved the mean by at most about 0.25 eV.", "bulk_HSE06_and_r2SCAN_edges_seconds_on_16_CPUs": 14, "structure_relaxed_by_PET_MAD": {"cell_angstrom": [[3.982, 7.965, 0.0], [-7.965, 3.982, 0.0], [0.0, 0.0, 29.975]], "elements": ["Ba", "Ba", "Ba", "Ba", "Ba", "O", "O", "O", "O", "O", "Ti", "Ti", "Ti", "Ti", "Ti", "O", "O", "O", "O", "O", "O", "O", "O", "O", "O", "Ba", "Ba", "Ba", "Ba", "Ba", "O", "O", "O", "O", "O", "Ti", "Ti", "Ti", "Ti", "Ti", "O", "O", "O", "O", "O", "O", "O", "O", "O", "O", "Ba", "Ba", "Ba", "Ba", "Ba", "O", "O", "O", "O", "O", "Ti", "Ti", "Ti", "Ti", "Ti", "O", "O", "O", "O", "O", "O", "O", "O", "O", "O", "Pt", "Pt", "Pt", "Pt", "Pt", "Pt", "Pt", "Pt", "Pt", "Pt", "Pt", "Pt", "Pt", "Pt", "Pt", "Pt", "Pt", "Pt", "Pt", "Pt", "Pt", "Pt", "Pt", "Pt", "Pt", "Pt", "Pt", "Pt", "Pt", "Pt", "Pt", "Pt", "Pt", "Pt", "Pt", "Pt", "Pt", "Pt", "Pt", "Pt"], "positions_angstrom": [[-4.033, 3.992, 15.635], [-4.021, 7.929, 15.639], [-3.973, 11.981, 15.613], [0.021, 3.942, 15.62], [-0.008, 7.958, 15.668], [-2.005, 1.994, 15.454], [-1.972, 5.982, 15.461], [-1.985, 9.948, 15.457], [-5.993, 5.964, 16.26], [1.994, 5.998, 15.457], [-2.054, 1.981, 13.659], [-1.991, 5.945, 13.673], [-2.03, 9.905, 13.664], [-5.987, 5.963, 13.355], [1.969, 5.985, 13.667], [-3.964, 1.999, 13.537], [-4.034, 5.986, 13.645], [-3.97, 9.963, 13.54], [0.082, 2.004, 13.638], [0.004, 5.972, 13.542], [-1.991, 3.995, 13.543], [-1.991, 7.981, 13.542], [-5.964, 4.062, 13.637], [2.002, 3.934, 13.642], [2.0, 7.967, 13.537], [-3.949, 3.937, 11.528], [-3.944, 7.998, 11.53], [-0.047, -0.041, 11.53], [-0.042, 4.023, 11.531], [-0.006, 7.959, 11.53], [-1.964, 1.995, 11.44], [-2.017, 5.974, 11.437], [-1.99, 9.983, 11.438], [-5.973, 5.975, 11.526], [1.994, 5.948, 11.438], [-1.991, 1.991, 9.522], [-1.991, 5.974, 9.522], [-1.991, 9.956, 9.522], [-5.974, 5.974, 9.522], [1.991, 5.974, 9.522], [-3.982, 1.991, 9.522], [-3.982, 5.974, 9.522], [-3.982, 9.956, 9.522], [-0.0, 1.991, 9.522], [-0.0, 5.974, 9.522], [-1.991, 3.982, 9.522], [-1.991, 7.965, 9.522], [-5.974, 3.982, 9.522], [1.991, 3.982, 9.522], [1.991, 7.965, 9.522], [-3.973, 3.991, 7.445], [-3.973, 7.974, 7.445], [-7.955, 3.991, 7.445], [0.009, 3.991, 7.445], [0.009, 7.974, 7.445], [-2.004, 1.978, 7.501], [-2.004, 5.961, 7.501], [-2.004, 9.943, 7.501], [-5.986, 5.961, 7.501], [1.979, 5.961, 7.501], [-1.915, 2.065, 5.63], [-1.915, 6.048, 5.63], [-1.915, 10.03, 5.63], [-5.898, 6.048, 5.63], [2.067, 6.048, 5.63], [-0.102, 9.892, 5.5], [-4.084, 5.91, 5.5], [-4.084, 9.892, 5.5], [-0.102, 1.928, 5.5], [-0.102, 5.91, 5.5], [-2.054, 3.88, 5.5], [-2.054, 7.863, 5.5], [-6.037, 3.88, 5.5], [1.928, 3.88, 5.5], [1.928, 7.863, 5.5], [-0.085, 7.912, 18.811], [-0.482, 5.146, 18.723], [-0.881, 2.339, 18.649], [2.682, 7.515, 18.709], [-2.852, 8.314, 18.732], [-3.265, 5.53, 18.673], [-3.666, 2.711, 18.717], [2.302, 4.727, 18.672], [-6.033, 5.938, 18.24], [-2.47, 11.095, 18.649], [1.547, 9.116, 20.604], [1.121, 6.284, 20.608], [0.733, 3.479, 20.53], [0.362, 0.769, 20.518], [-1.29, 9.542, 20.608], [-1.711, 6.705, 20.612], [-2.078, 3.925, 20.579], [-4.069, 9.908, 20.579], [-4.518, 7.087, 20.538], [-4.894, 4.372, 20.527], [-0.086, 7.908, 22.512], [-0.484, 5.121, 22.512], [-0.882, 2.333, 22.512], [2.702, 7.51, 22.512], [-2.874, 8.307, 22.512], [-3.272, 5.519, 22.512], [-3.67, 2.731, 22.512], [2.303, 4.723, 22.512], [-6.06, 5.917, 22.512], [-2.476, 11.094, 22.512], [1.507, 9.103, 24.474], [1.109, 6.316, 24.474], [0.71, 3.528, 24.474], [0.312, 0.74, 24.474], [-1.281, 9.502, 24.474], [-1.679, 6.714, 24.474], [-2.077, 3.926, 24.474], [-4.068, 9.9, 24.474], [-4.467, 7.112, 24.474], [-4.865, 4.324, 24.474]]}, "structure_relaxed_by_DFT": {"cell_angstrom": [[3.982, 7.965, 0.0], [-7.965, 3.982, 0.0], [0.0, 0.0, 29.975]], "elements": ["Ba", "Ba", "Ba", "Ba", "Ba", "O", "O", "O", "O", "O", "Ti", "Ti", "Ti", "Ti", "Ti", "O", "O", "O", "O", "O", "O", "O", "O", "O", "O", "Ba", "Ba", "Ba", "Ba", "Ba", "O", "O", "O", "O", "O", "Ti", "Ti", "Ti", "Ti", "Ti", "O", "O", "O", "O", "O", "O", "O", "O", "O", "O", "Ba", "Ba", "Ba", "Ba", "Ba", "O", "O", "O", "O", "O", "Ti", "Ti", "Ti", "Ti", "Ti", "O", "O", "O", "O", "O", "O", "O", "O", "O", "O", "Pt", "Pt", "Pt", "Pt", "Pt", "Pt", "Pt", "Pt", "Pt", "Pt", "Pt", "Pt", "Pt", "Pt", "Pt", "Pt", "Pt", "Pt", "Pt", "Pt", "Pt", "Pt", "Pt", "Pt", "Pt", "Pt", "Pt", "Pt", "Pt", "Pt", "Pt", "Pt", "Pt", "Pt", "Pt", "Pt", "Pt", "Pt", "Pt", "Pt"], "positions_angstrom": [[-4.003, 3.98, 15.548], [-3.995, 7.949, 15.548], [-3.988, 11.957, 15.545], [0.005, 3.973, 15.547], [-0.009, 7.962, 15.552], [-1.995, 1.992, 15.426], [-1.986, 5.973, 15.424], [-1.993, 9.95, 15.425], [-5.997, 5.957, 16.3], [1.991, 5.978, 15.425], [-2.03, 1.995, 13.61], [-1.979, 5.957, 13.613], [-2.016, 9.924, 13.611], [-5.982, 5.97, 13.331], [1.986, 5.994, 13.612], [-3.968, 1.995, 13.52], [-4.044, 5.974, 13.621], [-3.98, 9.955, 13.519], [0.069, 1.991, 13.617], [-0.008, 5.968, 13.519], [-1.992, 3.984, 13.519], [-1.995, 7.977, 13.519], [-5.971, 4.049, 13.618], [1.993, 3.917, 13.62], [1.995, 7.953, 13.519], [-3.952, 3.941, 11.502], [-3.946, 7.997, 11.502], [-0.042, -0.035, 11.502], [-0.037, 4.021, 11.502], [-0.004, 7.963, 11.503], [-1.964, 1.991, 11.453], [-2.02, 5.973, 11.451], [-1.992, 9.984, 11.452], [-5.975, 5.973, 11.514], [1.991, 5.944, 11.452], [-1.991, 1.991, 9.522], [-1.991, 5.974, 9.522], [-1.991, 9.956, 9.522], [-5.974, 5.974, 9.522], [1.991, 5.974, 9.522], [-3.982, 1.991, 9.522], [-3.982, 5.974, 9.522], [-3.982, 9.956, 9.522], [0.0, 1.991, 9.522], [0.0, 5.974, 9.522], [-1.991, 3.982, 9.522], [-1.991, 7.965, 9.522], [-5.974, 3.982, 9.522], [1.991, 3.982, 9.522], [1.991, 7.965, 9.522], [-3.973, 3.991, 7.445], [-3.973, 7.974, 7.445], [-7.955, 3.991, 7.445], [0.009, 3.991, 7.445], [0.009, 7.974, 7.445], [-2.004, 1.978, 7.501], [-2.004, 5.961, 7.501], [-2.004, 9.943, 7.501], [-5.986, 5.961, 7.501], [1.979, 5.961, 7.501], [-1.915, 2.065, 5.63], [-1.915, 6.048, 5.63], [-1.915, 10.03, 5.63], [-5.898, 6.048, 5.63], [2.067, 6.048, 5.63], [-0.102, 9.892, 5.5], [-4.084, 5.91, 5.5], [-4.084, 9.892, 5.5], [-0.102, 1.928, 5.5], [-0.102, 5.91, 5.5], [-2.054, 3.88, 5.5], [-2.054, 7.863, 5.5], [-6.037, 3.88, 5.5], [1.928, 3.88, 5.5], [1.928, 7.863, 5.5], [-0.08, 7.913, 18.736], [-0.48, 5.139, 18.67], [-0.895, 2.34, 18.625], [2.696, 7.513, 18.668], [-2.854, 8.312, 18.677], [-3.243, 5.52, 18.641], [-3.663, 2.723, 18.674], [2.313, 4.747, 18.636], [-6.036, 5.93, 18.258], [-2.471, 11.079, 18.632], [1.536, 9.109, 20.543], [1.117, 6.297, 20.544], [0.742, 3.488, 20.466], [0.361, 0.773, 20.463], [-1.278, 9.528, 20.546], [-1.694, 6.714, 20.547], [-2.07, 3.928, 20.531], [-4.063, 9.906, 20.531], [-4.505, 7.089, 20.471], [-4.889, 4.371, 20.469], [-0.082, 7.911, 22.406], [-0.48, 5.123, 22.406], [-0.878, 2.335, 22.406], [2.706, 7.512, 22.406], [-2.87, 8.309, 22.406], [-3.268, 5.521, 22.406], [-3.666, 2.734, 22.406], [2.307, 4.725, 22.406], [-6.056, 5.92, 22.406], [-2.472, 11.097, 22.406], [1.511, 9.106, 24.368], [1.113, 6.318, 24.368], [0.714, 3.53, 24.368], [0.316, 0.742, 24.368], [-1.277, 9.504, 24.368], [-1.675, 6.716, 24.368], [-2.073, 3.928, 24.368], [-4.064, 9.902, 24.368], [-4.463, 7.114, 24.368], [-4.861, 4.327, 24.368]]}, "notes_on_the_results": {"warnings": ["This interface has reacted: the film has pulled 1 O out of place, breaking each one's shortest bond to the ceramic. So these works are not those of an intact interface.", "The ceramic's top, from which the height is taken, is at its highest O, and 0.87 Å above the bare face's. Of the atoms in its outer 1 Å, 1 of 5 O has risen by 0.87 Å and 5 of 5 Ba have risen by 0.15 to 0.16 Å. The rest have kept their heights within 0.1 Å."]}, "run_times": ["search of a film's placings with PET-MAD (115 atoms): 103 s on 16 vCPUs (AMD EPYC).", "r²SCAN+rVV10 relaxation of a slab, 5 runs (40 to 115 atoms): 48 to 496 s each on 16 vCPUs (AMD EPYC).", "r²SCAN+rVV10 levels of a slab (115 atoms): 107 s on 16 vCPUs (AMD EPYC)."]}